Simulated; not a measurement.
{"formula": "Ti12NiAl3", "space_group": "P4/mmm", "property": "altermagnetism and spin splitting", "method": {"name": "r²SCAN", "program": "dft", "known_error": "Its classing of a given order agreed with a second analysis for all 137 antiferromagnets in our tests, so it is as sure as the calculated order and structure."}, "caution": "The crystal's structure or ground state is in some doubt; see the notes after the results.", "structure": {"cell": {"a": 4.02, "c": 16.074}, "sites": [["Ti", "1a", 0, 0, 0], ["Ti", "1b", 0, 0, 0.5], ["Ti", "2g", 0, 0, 0.2437], ["Ti", "4i", 0, 0.5, 0.1189], ["Ti", "4i", 0, 0.5, 0.3736], ["Ni", "1c", 0.5, 0.5, 0], ["Al", "1d", 0.5, 0.5, 0.5], ["Al", "2h", 0.5, 0.5, 0.2446]], "relaxed_in": "r²SCAN", "starting_structure": "a calculated one from the Alexandria database"}, "values": {"is_altermagnet": false, "largest_spin_moment_within_a_sphere_μB": 0.66}, "ground_state": {"method": "r²SCAN", "program": "dft", "energy_above_hull_meV_per_atom": 61, "magnetic_order": "antiferromagnetic"}, "notes_on_the_results": {"notes": ["In the calculated order, spins are parallel out to 2.77 Å, and opposed in all of the Ti3–Ti4 pairs at 2.84 Å and in all of the Ti3–Ti5 pairs at 2.90 Å. That leaves out the Ti atoms with smaller moments. An element's sites are numbered as they come in the structure. The real crystal's pattern can be another.", "It isn't an altermagnet, since a translation takes one spin's atoms to the other's, which makes the two spins' bands the same at every k-point. None of the orders that were searched is one.", "The remaining notes are on the crystal's structure and ground state.", "DFT often gives a metal weak moments that the real one lacks, so this one's may not be real."]}}